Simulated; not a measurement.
{"formula": "Ba2RuO2Se2", "space_group": "C2/m", "property": "surface energy and band edges", "of": {"face": "(2 0 -1)", "termination": "Ba, with O at 0.44 Å beneath it as cut"}, "method": {"name": "r²SCAN on a slab, with HSE06 for the band edges that are marked so", "program": "dft", "known_error": "Magnets with a gap are untested, and on ten faces of other crystals ionisation energies were on average 0.8 eV too low in r²SCAN and 0.4 eV off in HSE06, and up to 1.7 and 1.1 too low."}, "notes": ["The slab was started in the crystal's magnetic order, and no other was tried at the face.", "The moments are sizes, for each element's outermost atoms, however deep those lie. Each is within a sphere whose radius is about 0.4 of its atom's shortest bond, so a change in that bond at the face changes the value by that alone.", "The cut breaks 14.7 Ba–Se (3.52 Å) and 7.4 Ba–O (2.64 Å) bonds per nm², for the two new faces together.", "The slab's atoms weren't shaken in DFT, so any distortion that orders the orbitals at the face may have been missed. In our tests with a U on six faces whose ions have a choice of orbitals, shaking lowered two surface energies, by 12 and 23%.", "The slab is bare and stoichiometric. A learned potential (PET-OMat) chose its cut and starting positions, from which r²SCAN relaxed it, with its middle held. A reconstruction may have been missed.", "The remaining notes are on the crystal's structure and ground state.", "r²SCAN can choose the wrong magnetic order, or give one to a crystal that really has none."], "caution": "The crystal's structure or ground state is in some doubt; see the notes after the results.", "structure": {"cell": {"a": 12.358, "b": 4.033, "c": 7.229, "beta": 120.27}, "sites": [["Ba", "4i", 0.19, 0, 0.727], ["Ru", "2a", 0, 0, 0], ["O", "4i", 0.1737, 0, 0.0769], ["Se", "4i", 0.46, 0, 0.7372]], "relaxed_in": "r²SCAN", "starting_structure": "a calculated one from the Alexandria database", "slab": {"atoms": 42, "thickness_A": 17.2, "surface_cell": {"a": 7.03, "b": 8.07, "gamma": 106.7}}}, "values": {"surface_energy_J_per_m2": 0.64, "ionisation_energy_eV": 3.09, "electron_affinity_eV": 2.0, "ionisation_energy_hse06_eV": 3.55, "electron_affinity_hse06_eV": 1.83, "gap_at_face_eV": 1.09, "tensile_surface_stress_averaged_over_directions_N_per_m": 0.7, "outer_atoms_move_out_from_slab_middle_A": {"Ba": -0.26}, "moment_within_spheres_of_topmost_atoms_μB": {"Ru": 1.12}, "their_moment_within_spheres_in_the_crystal_μB": {"Ru": 1.11}}, "ground_state": {"method": "r²SCAN", "program": "dft", "energy_above_hull_meV_per_atom": 57, "magnetic_order": "antiferromagnetic"}, "notes_on_the_results": {"notes": ["The remaining notes are on the crystal's structure and ground state.", "Without a U, the gap in r²SCAN of a compound with moments on an open d shell can be several times too narrow.", "The ground state leaves out spin–orbit coupling, which is strong on Ru, and can change or remove the moments, and with them the order and any gap."]}, "run_times": {"this_property": ["The learned potential PET-OMat, first guess at the structure, which DFT may not use (14 atoms): 13 s on 4 vCPUs (Intel Xeon).", "The learned potential PET-OMat, screening and relaxations of candidate slabs, 3 runs (at most 96 atoms): from 31 s (1 face) to 3.2 min (13 faces) on 16 vCPUs, summing to 4.3 min.", "r²SCAN relaxation in a fixed cell, 6 runs (spin-polarised, cell with vacuum): from 21 s (28 atoms, 6 k-points, 5 steps) to 3.5 min (42 atoms, 12 k-points, 5 steps) on 16 vCPUs, summing to 6.2 min.", "r²SCAN single point, 12 runs (spin-polarised): from 10 s (14 atoms, 45 k-points) to 2.5 min (42 atoms, 20 k-points, cell with vacuum) on 16 vCPUs (Intel Xeon), summing to 7.9 min.", "r²SCAN single point with band energies, 4 runs (spin-polarised): from 12 s (14 atoms, 36 k-points, bands at 1 k-point) to 4.5 min (42 atoms, 20 k-points, bands at 20 k-points, cell with vacuum) on 16 vCPUs (Intel Xeon), summing to 8.0 min.", "HSE06 single point with band energies (14 atoms, 36 k-points, bands at 5 k-points, spin-polarised): 63 s on 16 vCPUs (Intel Xeon).", "HSE06 single point with band energies (14 atoms, 36 k-points, bands at 1 k-point, spin-polarised): 48 s on 16 vCPUs (AMD EPYC).", "HSE06 single point, 3 runs (28 atoms, spin-polarised, cell with vacuum): from 1.8 min (4 k-points) to 3.3 min (6 k-points) on 16 vCPUs (Intel Xeon), summing to 7.1 min.", "Together these used 9.5 vCPU-hours.", "These runs were for 3 cuts of its faces together."]}}